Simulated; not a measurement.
{"formula": "K2AcPuTe4", "space_group": "P2/m", "property": "relaxed structure and formation energy", "method": {"name": "r²SCAN+rVV10", "program": "dft", "known_error": "On compounds of Pa to Cm in our tests, with or without rVV10, it missed over 50 measured formation enthalpies by 0.07 to 0.08 eV per atom and 147 volumes by 2.2% on average."}, "notes": ["A learned potential took the relaxation's first steps, and DFT finished it. No distortion of lower symmetry was looked for, except any that an order of spins or orbitals brings, so the crystal may be unstable against one.", "The values with spin–orbit coupling rest on a further run, with no atom moved and the spins started along c. All the others leave it out. With Pa to Cm we haven't tested the coupling's effect on the formation energy against measurement, and it can differ much between functionals and between programs.", "The hull is built from a list of measured and predicted phases of these elements, in the same method. Most of those were relaxed by a learned potential and then loosely by DFT, which in a few left the potential's cell as it was.", "In our tests the cohesive energies of Th to Cm missed by up to 1 eV per atom.", "The density takes Pu's mass number as 244.", "A label such as K1 counts that element's sites, in the structure's order.", "The formation energy is relative to bcc K, fcc Ac, distorted δ-Pu (not its usual form, antiferromagnetic in r²SCAN+rVV10, unlike the real metal) and trigonal Te.", "Our list of phases has no other structure of this formula, so none was compared.", "A partly filled 5f shell has several states in r²SCAN, and a calculation can end in one that is up to 0.1 eV per atom above the lowest, with another gap and another ranking of the magnetic orders.", "The moments on plutonium are the spins alone, without the orbital moment, which opposes the spin and is usually as large or larger. The real moments on plutonium, and their order, may be quite different, or they may vanish. With five 5f electrons plutonium's real moment is about 1 μB at most, and with six it is zero, so a larger spin here doesn't mean a larger real moment.", "Actinium and plutonium have no stable isotopes, so this crystal is radioactive.", "Its gap is called direct or indirect in the zone of the magnetic cell, which is twice as large as the crystal's primitive cell and folds its bands.", "With moments on an open 5f shell, the gap in r²SCAN+rVV10 was typically one to two thirds of HSE06's in our tests, both without spin–orbit coupling, which may narrow them.", "With spin–orbit coupling a gap in r²SCAN+rVV10 is usually too narrow, so it needn't be nearer the real one than the gap without.", "r²SCAN+rVV10 can choose the wrong magnetic order, or give one to a crystal that really has none."], "values": {"formation_energy_eV_per_atom": -1.601, "energy_above_hull_meV_per_atom": 8, "cohesive_energy_eV_per_atom": 4.03, "band_gap_eV": 0.88, "gap_is_direct": false, "least_direct_gap_eV": 0.98, "density_g_per_cm3": 5.68, "volume_Å3_per_atom": 38.75, "magnetic_order": "antiferromagnetic", "kind_of_order_is_decided_in_this_method": true, "net_moment_μB_per_formula_unit": 0.0, "formation_energy_with_spin_orbit_eV_per_atom": -1.582, "band_gap_with_spin_orbit_eV": 0.77, "dimensions_of_bonding": 3, "is_polar": false, "nearest_neighbours_Å": {"Pu–Te": 3.18, "Ac–Te": 3.31, "K–Te": 3.47}, "neighbours": {"K1": "6 Te at 3.59 Å [KTe₆ octahedron, angles 82 to 98°]", "K2": "6 Te (2 at 3.47 and 4 at 3.48 Å) [KTe₆ octahedron, angles 81 to 99°]", "Ac": "6 Te at 3.31 Å [AcTe₆ octahedron, angles 85 to 95°]", "Pu": "6 Te (2 at 3.18 and 4 at 3.19 Å) [PuTe₆ octahedron, angles 84 to 96°]", "Te1": "1 Pu at 3.18 Å, 2 Ac at 3.31 Å and 3 K (2 at 3.48 and 1 at 3.59 Å)", "Te2": "2 Pu at 3.19 Å, 1 Ac at 3.31 Å and 3 K (1 at 3.47 and 2 at 3.59 Å)"}, "lowest_mixture_of_other_formulas": [{"formula": "KAcTe2", "space_group": "R-3m", "share_of_atoms": 0.5, "formation_energy_eV_per_atom": -1.76, "structure_is_by_analogy": true}, {"formula": "KPuTe2", "space_group": "R-3m", "share_of_atoms": 0.5, "formation_energy_eV_per_atom": -1.457, "structure_is_from": "Alexandria"}], "energy_above_that_mixture_meV_per_atom": 8}, "structure": {"cell": {"a": 8.123, "b": 4.731, "c": 8.519, "beta": 108.76}, "sites": [["K", "1a", 0, 0, 0], ["K", "1e", 0.5, 0.5, 0], ["Ac", "1f", 0, 0.5, 0.5], ["Pu", "1g", 0.5, 0, 0.5], ["Te", "2m", 0.2537, 0, 0.7248], ["Te", "2n", 0.2735, 0.5, 0.2835]], "relaxed_in": "r²SCAN+rVV10", "before_relaxation": {"source": "a calculated one from the Alexandria database", "space_group": "P2/m", "cell": {"a": 8.194, "b": 4.725, "c": 8.663, "beta": 108.44}, "sites": [["K", "1a", 0, 0, 0], ["K", "1e", 0.5, 0.5, 0], ["Ac", "1f", 0, 0.5, 0.5], ["Pu", "1g", 0.5, 0, 0.5], ["Te", "2m", 0.2523, 0, 0.7208], ["Te", "2n", 0.2766, 0.5, 0.2894]]}}, "notes_on_the_results": {"notes": ["Through its 6 Te, Ac shares edges with 2 Ac and 4 Pu. Through its 6 Te, Pu shares edges with 4 Ac and 2 Pu. That count leaves out K."]}, "run_times": {"relaxation_and_ground_state": ["The learned potential PET-OMat, first guess at the structure, which DFT may not use (8 atoms): 7 s on 4 vCPUs (AMD EPYC).", "r²SCAN+rVV10 single point, 6 runs (8 atoms, spin-polarised): from 84 s (36 k-points, light settings) to 2.5 min (32 k-points) on 4 vCPUs (Intel Xeon), summing to 12 min.", "r²SCAN+rVV10 single point, 8 runs (spin-polarised): from 22 s (16 atoms, 18 k-points, light settings) to 72 s (16 atoms, 24 k-points, light settings) on 16 vCPUs, summing to 5.2 min.", "r²SCAN+rVV10 relaxation, 6 runs (spin-polarised): from 57 s (8 atoms, 120 k-points, 3 steps) to 5.0 min (8 atoms, 54 k-points, 9 steps) on 16 vCPUs, summing to 12 min.", "r²SCAN+rVV10 relaxation (16 atoms, 72 k-points, spin-polarised, 2 steps): 3.3 min on 32 vCPUs (Intel Xeon).", "r²SCAN+rVV10 single point with band energies, 3 runs (16 atoms, spin-polarised): from 53 s (72 k-points, bands at 34 k-points) to 96 s (24 k-points, bands at 12 k-points) on 16 vCPUs, summing to 3.6 min.", "r²SCAN+rVV10+SOC single point with band energies, 2 runs (16 atoms, 24 k-points): 17 min (bands at 12 k-points) and 62 min (with a search for the band edges over many further k-points) on 16 vCPUs (Intel Xeon).", "Together these used 29 vCPU-hours."]}}